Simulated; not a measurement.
{"formula": "Ca2Pd3Sb4", "space_group": "I4/mmm", "property": "electric field gradients and quadrupole couplings", "method": {"name": "r²SCAN", "program": "our DFT code", "known_error": "In our tests on 74 crystals, 83 quadrupole couplings of various elements lay typically 10% from the measured ones, and within 25% four times in five, though small ones can be far off."}, "notes": ["The gradients are for atoms at rest. Vzz is the tensor's principal value of largest size. A coupling is the size of eQVzz/h, for the isotope's tabulated quadrupole moment Q (Stone, IAEA, INDC(NDS)-0833, 2021). A site's number counts its element's sites in the structure's order.", "Spin–orbit coupling is left out, which can move the gradients at and beside Sb. In our tests it moved some heavy elements' by next to nothing, and Bi's in Bi₂Se₃ by over half."], "caution": "Some of these results are doubtful; see the notes after them.", "structure": {"cell": {"a": 4.491, "c": 41.924}, "sites": [["Ca", "4e", 0, 0, 0.0558], ["Ca", "4e", 0, 0, 0.1868], ["Pd", "4c", 0, 0.5, 0], ["Pd", "4d", 0, 0.5, 0.25], ["Pd", "4e", 0, 0, 0.3461], ["Sb", "4e", 0, 0, 0.2842], ["Sb", "4e", 0, 0, 0.4629], ["Sb", "8g", 0, 0.5, 0.1187]], "relaxed_in": "r²SCAN", "starting_structure": "a calculated one from the Materials Project"}, "values": {"sites": {"Ca1": {"Vzz_1e21_V_per_m2": -0.37, "asymmetry": 0.0, "isotope": "43Ca", "quadrupole_coupling_size_MHz": 0.364, "highest_NQR_line_MHz": 0.078}, "Ca2": {"Vzz_1e21_V_per_m2": 0.23, "asymmetry": 0.0, "isotope": "43Ca", "quadrupole_coupling_size_MHz": 0.224, "highest_NQR_line_MHz": 0.048}, "Pd1": {"Vzz_1e21_V_per_m2": -4.16, "asymmetry": 0.87, "isotope": "105Pd", "quadrupole_coupling_size_MHz": 66.4, "highest_NQR_line_MHz": 17.9}, "Pd2": {"Vzz_1e21_V_per_m2": 1.47, "asymmetry": 0.0, "isotope": "105Pd", "quadrupole_coupling_size_MHz": 23.5, "highest_NQR_line_MHz": 7.05}, "Pd3": {"Vzz_1e21_V_per_m2": -3.68, "asymmetry": 0.0, "isotope": "105Pd", "quadrupole_coupling_size_MHz": 58.7, "highest_NQR_line_MHz": 17.6}, "Sb1": {"Vzz_1e21_V_per_m2": 0.62, "asymmetry": 0.0, "Vzz_axis": "along c (towards a neighbouring Pd)", "isotope": "121Sb", "quadrupole_coupling_size_MHz": 8.12, "highest_NQR_line_MHz": 2.43}, "Sb2": {"Vzz_1e21_V_per_m2": 16.4, "asymmetry": 0.0, "Vzz_axis": "along c", "isotope": "121Sb", "quadrupole_coupling_size_MHz": 215, "highest_NQR_line_MHz": 64.6}, "Sb3": {"Vzz_1e21_V_per_m2": -23.8, "asymmetry": 0.02, "Vzz_axis": "along c", "isotope": "121Sb", "quadrupole_coupling_size_MHz": 313, "highest_NQR_line_MHz": 93.9}}}, "ground_state": {"method": "r²SCAN", "program": "our DFT code", "energy_above_hull_meV_per_atom": 20, "magnetic_order": "none"}, "notes_on_the_results": {"notes": ["At Sb1, a coarser mesh of k-points changes the gradient by 12%.", "By Löwdin's projections, Sb1's p orbital along the axis of Vzz holds 1.19 electrons, and the two across it 1.25 each on average; Sb2's p orbital along the axis of Vzz holds 1.09 electrons, and the two across it 1.29 each on average; Sb3's p orbital along the axis of Vzz holds 1.36 electrons, and the two across it 1.04 each on average. These counts move charge from anions to cations, so they compare only between sites with like neighbours, and to about 0.03 electron. In our tests such counts followed large changes of a gradient, but not always those of about 10%.", "The gradient at Pd1, Pd2 and Pd3 is what is left of large parts that cancel. In our repeats of gradients over 0.3 × 10²¹ V/m² that passed our other checks, our DFT code's and VASP's sizes differed by over a quarter at 3 of 36 sites of Pd and 12 of 55 of Pt.", "At Ca1, Ca2, Pd1, Pd2 and Pd3, a coarser mesh of k-points may change the gradient by up to a quarter, or by 0.04 × 10²¹ V/m² where it is small.", "Where the asymmetry is near 1, Vzz's sign and axis say little."]}, "run_times": {"this_property": ["Our DFT code, r²SCAN single point with electric field gradients, 2 runs (18 atoms): 16 s (256 k-points) and 24 s (484 k-points) on 16 vCPUs (AMD EPYC).", "Our DFT code, r²SCAN single point (18 atoms, 256 k-points): 25 s on 16 vCPUs (AMD EPYC).", "Together these used 17 vCPU-minutes."]}}